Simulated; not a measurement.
{"formula": "Na2Gd2MgSi4O12F2", "space_group": "P2_1/c", "property": "effective masses", "method": {"name": "r²SCAN without spin–orbit coupling or phonons, as the bare bands' conductivity masses, averaged over each edge's carriers at 300 K", "program": "The DFT code and BoltzTraP2 26.3.1"}, "notes": ["A carrier's mass is the harmonic mean over directions.", "The distance to the next band is the least at one k-point, among the states within 0.1 eV of the edge.", "Spin–orbit coupling on its heavy atoms can change the masses markedly.", "The moments are held in their order, which a real crystal may have lost at 300 K. Another order, even of nearly the same energy, can halve or double a heavy mass.", "Values are capped at 50 mₑ. A heavier mass is only rough, and the interpolation's noise can make it far too light.", "Coordinates of k are in the reciprocal axes of the conventional cell.", "The remaining notes are on the crystal's structure and ground state.", "The gap in r²SCAN is typically 20 to 30% too narrow, by our tests.", "r²SCAN can choose the wrong magnetic order, or give one to a crystal that really has none."], "caution": "Some of these results are doubtful; see the notes after them.", "structure": {"cell": {"a": 5.164, "b": 7.498, "c": 14.364, "beta": 90.23}, "sites": [["Na", "4e", 0.5009, 0.0392, 0.7886], ["Gd", "4e", 0.4855, 0.2291, 0.5428], ["Mg", "2a", 0, 0, 0], ["Si", "4e", 0.0241, 0.7402, 0.814], ["Si", "4e", 0.0373, 0.6291, 0.1148], ["O", "4e", 0.1398, 0.5409, 0.8466], ["O", "4e", 0.1383, 0.238, 0.9463], ["O", "4e", 0.1465, 0.7284, 0.2098], ["O", "4e", 0.1652, 0.6257, 0.3856], ["O", "4e", 0.2856, 0.2426, 0.6865], ["O", "4e", 0.2869, 0.5566, 0.0585], ["F", "4e", 0.3371, 0.5388, 0.5615]], "relaxed_in": "r²SCAN", "starting_structure": "a measured one from the Crystallography Open Database"}, "values": {"electron_mass_mₑ": "over 50", "electron_masses_by_direction_mₑ": {"along a": "over 50", "along b": "over 50", "along c": "over 50"}, "electron_density_of_states_mass_mₑ": "over 50", "conduction_bottom_at": "zone-boundary point k = (0.5, 0.5, −0.5)", "distance_to_the_next_conduction_band_of_its_spin_eV": 0.0, "hole_mass_mₑ": 7.4, "hole_masses_by_direction_mₑ": {"at 6° from the normal to the bc plane": 4.3, "at 6° from c": 8.0, "along b": 21}, "hole_density_of_states_mass_mₑ": 8.0, "effective_density_of_valence_states_at_300_K_per_cm3": 5.7e+20, "valence_top_at": "Γ", "distance_to_the_next_valence_band_of_its_spin_eV": 0.0}, "ground_state": {"method": "r²SCAN", "program": "dft", "energy_above_hull_meV_per_atom": 0, "magnetic_order": "antiferromagnetic", "kind_of_order_is_decided_in_this_method": false}, "notes_on_the_results": {"notes": ["The conduction band comes within 0.02 eV of its bottom at Γ too.", "Electrons, whose edge lies at the zone-boundary point k = (0.5, 0.5, −0.5): 1000 mₑ along a, 13000 along b and over 100000 along c, with a harmonic mean of 2900. Their band comes within 0.02 eV of that edge at Γ, where the gap counts as direct. Their density-of-states mass, with all bands and valleys, is 53 mₑ. Two bands of one spin meet at the edge, to within 5 meV.", "The conduction bottom is probably gadolinium's empty 4f level, as it chiefly was in 161 of the 162 similar crystals with such heavy electrons whose edges we analysed. The electrons' masses then depend strongly on where that level falls, and in one repeat a second code's was nearly three times as heavy.", "The remaining notes are on the crystal's structure and ground state.", "The magnetic order is undecided, since the lowest states are too close to rank with confidence."], "on_the_method": {"known_error": "We have no test on magnets or on bands as narrow as its electrons' and holes', whose masses depend strongly on the functional, and whose real carriers often hop as small polarons."}}, "run_times": {"this_property": ["r²SCAN single point with band energies, 8 runs (46 atoms, 72 k-points, spin-polarised): from 60 s (bands at 2 k-points) to 5.2 min (bands at 160 k-points) on 16 vCPUs (AMD EPYC), summing to 26 min.", "BoltzTraP2, band interpolation and Boltzmann transport (46 atoms, 44 bands, 173 irreducible k-points): 8 s on 4 vCPUs (AMD EPYC).", "Together these used 7.0 vCPU-hours."]}}